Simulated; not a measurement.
{"conductor": "Rh (fcc)", "boundary": "Σ5 (670)/(9-20)[001] asymmetric tilt boundary", "disorientation_deg": 36.9, "series": ["The resistance of grain boundaries in Rh (fcc): the misorientation of the (310) twin, on other planes through [001]", "The resistance of the Σ5 (670)/(9-20)[001] asymmetric tilt boundary in cubic conductors"], "method": "Landauer transmission at zero bias between two semi-infinite perfect crystals, from plane-wave PAW DFT in our DFT code, in r²SCAN, PBEsol and LAK (the meta-GGA of Lebeda, Aschebrock and Kümmel), all on one structure. The junction's potential comes from a slab of 246 atoms, with about 15 Å or more of each crystal, k-points that span 38 Å or more, a Gaussian smearing of 0.1 eV and no search for lower electronic states. Each crystal's potential comes from a bulk run of its own. The plane waves fade out smoothly around 450 eV in r²SCAN, 360 eV in PBEsol and 570 eV in LAK. The conductance per area, G, is averaged over the electrons' energies at 300 K, with the atoms at rest, and is summed over 261 inequivalent k-points in r²SCAN, which the program refined. With G₁ and G₂ the perfect crystals' ballistic conductances, the specific resistance is 1/G − (1/G₁ + 1/G₂)/2, a formula that takes the arriving electrons' directions to be randomised. 1 fΩ m² is 10⁻¹⁵ Ω m². In r²SCAN, PBEsol and LAK we left out the program's second self-consistent run, at 300 K and on refined k-points.", "structure_found_by": "The clean boundary is flat, ordered and at 0 K. 742 trials on interatomic potentials, ranked by the learned potential PET-MAD, proposed its forms. r²SCAN relaxed the best in a periodic bicrystal, whose boundaries are about 15 Å apart, and this is the lowest that ended soundly, or the simplest that ties with it. It was then set between two perfect crystals at r²SCAN's lattice, which were held at the offset of that bicrystal's grains, and r²SCAN relaxed the 21 Å between them again, in a slab with about 7 Å or more of each.", "tests": "On 15 ordered grain boundaries in 11 conductors, 25 Å of each crystal in the slab changed the resistance by at most 0.5%. Relaxing a region about 10 Å thicker around each of those boundaries changed its resistance by at most 2%. As a second code, SIESTA with TBtrans repeated 200 of our smaller ordered boundaries in PBEsol, on the same structures and by the same formula. Of those, 95 had a guest, and 183 were drawn at random. It gave no result on 2 more. Our DFT code's whole resistance differed from SIESTA's by a median 1.3%, and by at most 20%.", "lab_check": "This method missed its lab check. As a share of what measured polycrystals show for each boundary crossed, which is itself uncertain by up to twofold, the median resistance of clean coincidence boundaries was about 90% in Al, 20% in Cu and 20% in Ni. Against less certain measurements it was about 50% in Au and 80% in Mo. Aluminium's coherent twin resisted 9 times as much as in its one measurement, in each of two programs. Earlier studies by this method missed too, as real boundaries in bulk metals resisted more than the calculated ones.", "doubts": ["Some of these results are doubtful; see the notes after them."], "results": {"r²SCAN": {"specific_resistance_fOhm_m2": 0.446, "conductance_per_fOhm_m2": 1.145, "perfect_crystal's_ballistic_conductance_per_fOhm_m2": {"lower grain": 2.32, "upper grain": 2.37}, "percent_of_channels_reflected": {"lower grain": 50.6, "upper grain": 51.6}, "percent_that_must_reflect_for_want_of_a_channel_at_the_same_wavevector_of_this_cell": {"lower grain": 2.0, "upper grain": 4.0}, "program's_estimate_of_the_k_sum's_error_in_the_conductance_percent": 0.8}, "PBEsol": {"specific_resistance_fOhm_m2": 0.456, "conductance_per_fOhm_m2": 1.129, "perfect_crystal's_ballistic_conductance_per_fOhm_m2": {"lower grain": 2.31, "upper grain": 2.35}, "percent_of_channels_reflected": {"lower grain": 51.0, "upper grain": 52.0}, "percent_that_must_reflect_for_want_of_a_channel_at_the_same_wavevector_of_this_cell": {"lower grain": 2.0, "upper grain": 4.0}, "program's_estimate_of_the_k_sum's_error_in_the_conductance_percent": 0.9}, "LAK": {"specific_resistance_fOhm_m2": 0.43, "conductance_per_fOhm_m2": 1.175, "perfect_crystal's_ballistic_conductance_per_fOhm_m2": {"lower grain": 2.35, "upper grain": 2.4}, "percent_of_channels_reflected": {"lower grain": 50.0, "upper grain": 50.9}, "percent_that_must_reflect_for_want_of_a_channel_at_the_same_wavevector_of_this_cell": {"lower grain": 2.0, "upper grain": 4.0}, "program's_estimate_of_the_k_sum's_error_in_the_conductance_percent": 0.8}}, "range_across_methods_as_percent_of_their_mean": 6.0, "resistivity_that_one_such_boundary_across_a_line_every_10_nm_would_add_uOhm_cm": {"r²SCAN": 4.46, "PBEsol": 4.56, "LAK": 4.3}, "copper_calculated_likewise": {"boundary": "Σ5 (670)/(9-20)[001] asymmetric tilt boundary", "specific_resistance_fOhm_m2": {"r²SCAN": 0.196, "PBEsol": 0.194, "LAK": 0.201}, "this_boundary's_over_that": {"r²SCAN": 2.3, "PBEsol": 2.4, "LAK": 2.1}}, "the_boundary": {"about": "In r²SCAN, for the clean boundary in the periodic bicrystal. A bond joins atoms within 3.24 Å. An atom is disturbed if its neighbours lie, as a root mean square, over a tenth of the shortest bond from their places in either grain.", "lattice_constants_A": [3.801, 3.801, 3.801], "energy_J_m2": 1.593, "excess_volume_A3_per_A2": 0.38, "repeat's_area_A2": 66.6, "the_boundary's_plane_is": "no mirror or glide plane", "disturbed_atoms_per_nm2": 34.5, "net_bonds_missing_per_nm2": 24.0, "shortest_distances_A": {"bicrystal": {"Rh–Rh": 2.39}, "bulk": {"Rh–Rh": 2.69}}}, "its_electrons": {"method": "r²SCAN", "percent_reflected_at_0.15_eV_below_the_Fermi_level_at_it_and_0.15_eV_above": [52, 51, 50], "least_and_most_Bader_charge_e": {"between_the_crystals": {"Rh": [-0.05, 0.03]}, "in_the_lower_crystal": {"Rh": 0.0}}}, "structure": {"repeat_in_the_plane_A": [[3.8006, 0.0, 0.0], [1.9003, 17.52, 0.0]], "lower_crystal": {"fills_the_heights_below_A": 4.009, "vectors_A": [[-3.8006, 0.0, 0.0], [-1.9003, -17.52, 0.0], [0.0, -2.6795, 0.2061]], "atoms_A": [["Rh", 5.701, 17.52, 7.203]]}, "atoms_between_A": [["Rh", 3.801, 5.153, 4.109], ["Rh", 3.801, 2.476, 4.31], ["Rh", 1.9, 17.32, 4.514], ["Rh", 1.9, 14.639, 4.722], ["Rh", 1.9, 11.954, 4.918], ["Rh", 1.9, 9.275, 5.151], ["Rh", 1.9, 6.599, 5.354], ["Rh", 1.9, 3.923, 5.559], ["Rh", 1.9, 1.243, 5.766], ["Rh", 3.801, 16.081, 5.957], ["Rh", 3.801, 13.399, 6.168], ["Rh", 3.801, 10.717, 6.38], ["Rh", 3.801, 8.036, 6.593], ["Rh", 3.801, 5.36, 6.798], ["Rh", 3.801, 2.684, 6.987], ["Rh", 0.0, 0.007, 7.192], ["Rh", 1.9, 14.844, 7.407], ["Rh", 1.9, 12.156, 7.591], ["Rh", 1.9, 9.476, 7.833], ["Rh", 1.9, 6.802, 8.032], ["Rh", 1.9, 4.131, 8.244], ["Rh", 1.9, 1.451, 8.452], ["Rh", 3.801, 16.291, 8.618], ["Rh", 3.801, 13.606, 8.832], ["Rh", 3.801, 10.919, 9.052], ["Rh", 3.801, 8.246, 9.279], ["Rh", 3.801, 5.573, 9.495], ["Rh", 3.801, 2.896, 9.663], ["Rh", 3.801, 0.207, 9.872], ["Rh", 1.9, 15.04, 10.08], ["Rh", 1.9, 12.341, 10.246], ["Rh", 1.9, 9.681, 10.524], ["Rh", 1.9, 7.022, 10.71], ["Rh", 1.9, 4.346, 10.932], ["Rh", 1.9, 1.655, 11.127], ["Rh", 3.801, 16.472, 11.273], ["Rh", 3.801, 13.803, 11.506], ["Rh", 3.801, 11.094, 11.76], ["Rh", 3.801, 8.458, 12.006], ["Rh", 3.801, 5.788, 12.191], ["Rh", 3.801, 3.088, 12.327], ["Rh", 3.801, 0.413, 12.547], ["Rh", 1.9, 12.649, 12.79], ["Rh", 1.9, 15.219, 12.807], ["Rh", 1.9, 9.836, 13.209], ["Rh", 1.9, 7.19, 13.366], ["Rh", 1.9, 4.576, 13.629], ["Rh", 3.801, 16.762, 13.819], ["Rh", 1.9, 1.819, 13.864], ["Rh", 3.801, 13.782, 14.268], ["Rh", 3.801, 3.407, 14.844], ["Rh", 1.9, 11.68, 14.982], ["Rh", 3.801, 6.057, 15.045], ["Rh", 3.801, 9.811, 15.161], ["Rh", 3.801, 0.346, 15.309], ["Rh", 1.9, 7.929, 15.691], ["Rh", 3.801, 15.784, 15.993], ["Rh", 1.9, 13.987, 16.223], ["Rh", 1.9, 4.349, 16.364], ["Rh", 3.801, 12.083, 16.678], ["Rh", 3.801, 2.36, 17.004], ["Rh", 1.9, 10.164, 17.076], ["Rh", 1.9, 0.573, 17.248], ["Rh", 3.801, 8.329, 17.431], ["Rh", 1.9, 16.214, 17.717], ["Rh", 1.9, 6.492, 17.849], ["Rh", 3.801, 14.302, 18.141], ["Rh", 3.801, 4.683, 18.234], ["Rh", 1.9, 12.472, 18.504], ["Rh", 1.9, 2.807, 18.737], ["Rh", 3.801, 10.607, 18.92], ["Rh", 3.801, 0.921, 19.178], ["Rh", 1.9, 8.744, 19.327], ["Rh", 3.801, 16.603, 19.539], ["Rh", 3.801, 6.912, 19.706], ["Rh", 1.9, 14.738, 19.964], ["Rh", 1.9, 5.065, 20.139], ["Rh", 3.801, 12.864, 20.391], ["Rh", 3.801, 3.221, 20.548], ["Rh", 1.9, 11.034, 20.764], ["Rh", 1.9, 1.352, 20.996], ["Rh", 3.801, 9.181, 21.178], ["Rh", 1.9, 17.006, 21.427], ["Rh", 1.9, 7.319, 21.573], ["Rh", 3.801, 15.163, 21.802], ["Rh", 3.801, 5.473, 21.999], ["Rh", 1.9, 13.303, 22.222], ["Rh", 1.9, 3.625, 22.431], ["Rh", 3.801, 11.44, 22.635], ["Rh", 3.801, 1.775, 22.826], ["Rh", 1.9, 9.587, 23.032], ["Rh", 3.801, 17.431, 23.258], ["Rh", 3.801, 7.738, 23.448], ["Rh", 1.9, 15.567, 23.668], ["Rh", 1.9, 5.885, 23.855], ["Rh", 3.801, 13.714, 24.067], ["Rh", 3.801, 4.032, 24.276], ["Rh", 1.9, 11.856, 24.485], ["Rh", 1.9, 2.174, 24.69], ["Rh", 3.801, 10.001, 24.884]], "upper_crystal": {"fills_the_heights_above_A": 24.999, "vectors_A": [[-3.8006, 0.0, 0.0], [1.9003, -17.52, 0.0], [-1.9003, 7.8325, 0.2061]], "atoms_A": [["Rh", 3.801, 15.156, 21.804]]}}, "notes_on_the_results": {"doubts": ["In the transmission's longer slab r²SCAN leaves a force of 0.12 eV/Å on a relaxed atom."]}, "run_times": ["r²SCAN relaxation between two leads, in our DFT code (168 atoms): 480 s on 32 vCPUs (AMD EPYC).", "r²SCAN transmission in our DFT code (246 atoms): 506 s on one H100.", "PBEsol transmission in our DFT code (246 atoms): 489 s on one H100.", "LAK transmission in our DFT code (246 atoms): 579 s on one H100."]}